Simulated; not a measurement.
{"formula": "NbSe2", "space_group": "P-6m2", "property": "plasma frequency and Fermi velocity", "method": {"name": "r²SCAN+rVV10", "program": "The DFT code and BoltzTraP2 26.3.1", "known_error": "In our tests on 28 metals, its plasma frequencies missed the measured ones by 13% in the median and were mostly too high, most of all in the magnets Fe and FeSn, at 1.7 and 2.6 times the measured."}, "notes": ["BoltzTraP2 interpolated the bands from 2823 irreducible k-points. The sums over the Fermi surface are at 300 K, without spin–orbit coupling. The plasma frequency is Drude's, unscreened. All electrons are taken to have one mean free path λ, which isn't calculated. Correlations that make electrons heavier are left out.", "These are the figures of the magnetic order that is given, and can change much with that order.", "The remaining notes are on the crystal's structure and ground state.", "r²SCAN+rVV10 can give a metal moments that are too large, or that the real one lacks, and can choose the wrong order."], "caution": "The crystal's structure or ground state is in some doubt; see the notes after the results.", "structure": {"cell": {"a": 3.479, "c": 25.652}, "sites": [["Nb", "1a", 0, 0, 0], ["Nb", "1d", "1/3", "2/3", 0.5], ["Nb", "2i", "2/3", "1/3", 0.2521], ["Se", "2g", 0, 0, 0.1877], ["Se", "2g", 0, 0, 0.4351], ["Se", "2h", "1/3", "2/3", 0.3164], ["Se", "2i", "2/3", "1/3", 0.065]], "relaxed_in": "r²SCAN+rVV10", "starting_structure": "a calculated one from the Open Quantum Materials Database"}, "values": {"plasma_frequency_eV": 2.9, "rms_fermi_velocity_1e5_m_per_s": 3.5, "resistivity_times_mean_free_path_1e-16_ohm_m2": 23.8, "lowest_plasma_frequency_eV": 0.95, "highest_plasma_frequency_eV": 3.49, "resistivity_times_mean_free_path_along_best_axis_1e-16_ohm_m2": 16.5, "resistivity_times_mean_free_path_along_worst_axis_1e-16_ohm_m2": 202, "spin_polarisation_of_current_percent": 2}, "measured": ["Measured on NbSe2 (P63/mmc): plasma energy 2.71 eV (in the basal plane, from the integrated optical conductivity, on a single crystal).", "Measured on NbSe2 (P63/mmc): plasma energy 1.21 eV (along c, from the integrated optical conductivity, on a single crystal)."], "ground_state": {"method": "r²SCAN+rVV10", "program": "dft", "energy_above_hull_meV_per_atom": 25, "magnetic_order": "ferromagnetic", "kind_of_order_is_decided_in_this_method": false}, "notes_on_the_results": {"notes": ["The plasma frequency is 3.49 eV in the ab plane and 0.95 along c, with a root mean square of 2.90.", "The resistivity times λ is 16.5 × 10⁻¹⁶ Ω m² in the ab plane and 202 along c, with a harmonic mean of 23.8.", "The mean plasma frequency is 2.07 eV for the majority spin and 2.03 eV for the minority spin, which add in squares. In these sums the two spins have 0.15 and 0.44 states per eV and atom, with root-mean-square velocities of 4.97 and 2.84 × 10⁵ m/s. With one relaxation time, the current's spin polarisation is 2%, in favour of the majority spin.", "The remaining notes are on the crystal's structure and ground state.", "The crystal's relaxation began in space group Amm2 with 12 atoms in the primitive cell, and ended within 0.03 Å of the higher symmetry of space group P-6m2.", "The crystal lies 25 meV per atom above another structure of this formula, a measured one (COD 1539310) in space group P6_3/mmc.", "The magnetic order is undecided, since the lowest states are too close to rank with confidence."]}, "run_times": {"this_property": ["r²SCAN+rVV10 single point with band energies, 12 runs (12 atoms, 392 k-points, spin-polarised): from 44 s (bands at 80 k-points) to 3.0 min (bands at 565 k-points) on 16 vCPUs (AMD EPYC), summing to 20 min.", "BoltzTraP2, band interpolation and Boltzmann transport, 4 runs (12 atoms): from 7 s (19 bands, 80 irreducible k-points) to 50 s (20 bands, 2,823 irreducible k-points) on 4 vCPUs (AMD EPYC), summing to 77 s.", "Together these used 5.3 vCPU-hours."]}}